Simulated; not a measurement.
{"formula": "CaY2Te3", "space_group": "P-3m1", "property": "relaxed structure and formation energy", "method": {"name": "r²SCAN+rVV10", "program": "dft"}, "notes": ["A learned potential took the relaxation's first steps, and DFT finished it. No distortion of lower symmetry was looked for, except any that an order of spins or orbitals brings, so the crystal may be unstable against one.", "The values with spin–orbit coupling rest on a further run, with no atom moved. All the others leave it out.", "The hull is built from a list of measured and predicted phases of these elements, in the same method. Most of those were relaxed by a learned potential and then loosely by DFT, which in a few left the potential's cell as it was.", "In our tests the cohesive energies of 22 transition metals missed by 0.4 eV per atom on average, and a compound carries its elements' errors in proportion.", "The states at the Fermi level are averaged over about 0.1 eV.", "A label such as Te1 counts that element's sites, in the structure's order.", "The formation energy is relative to fcc Ca, hcp Y (ferromagnetic in r²SCAN+rVV10, unlike the real metal; the moments lower that metal by about 40 meV per Y atom) and trigonal Te.", "Our list of phases has no other structure of this formula, so none was compared."], "structure": {"cell": {"a": 4.392, "c": 10.695}, "sites": [["Ca", "1a", 0, 0, 0], ["Y", "2d", "1/3", "2/3", 0.3454], ["Te", "1b", 0, 0, 0.5], ["Te", "2d", "1/3", "2/3", 0.8274]], "relaxed_in": "r²SCAN+rVV10", "before_relaxation": {"source": "a calculated one from the Open Quantum Materials Database", "space_group": "P-3m1", "cell": {"a": 4.414, "c": 10.753}, "sites": [["Ca", "1a", 0, 0, 0], ["Y", "2d", "1/3", "2/3", 0.345], ["Te", "1b", 0, 0, 0.5], ["Te", "2d", "1/3", "2/3", 0.8283]]}}, "values": {"formation_energy_eV_per_atom": -1.676, "energy_above_hull_meV_per_atom": 19, "cohesive_energy_eV_per_atom": 4.74, "band_gap_eV": 0.0, "states_at_fermi_level_per_eV_per_atom": 0.39, "unenhanced_sommerfeld_coefficient_mJ_per_K2_per_mol_of_atoms": 0.92, "density_g_per_cm3": 5.58, "volume_Å3_per_atom": 29.78, "magnetic_order": "none", "formation_energy_with_spin_orbit_eV_per_atom": -1.666, "band_gap_with_spin_orbit_eV": 0.0, "states_at_fermi_level_with_spin_orbit_per_eV_per_atom": 0.39, "dimensions_of_bonding": 3, "is_polar": false, "nearest_neighbours_Å": {"Y–Te": 3.03, "Ca–Te": 3.14}, "neighbours": {"Ca": "6 Te at 3.14 Å [CaTe₆ octahedron]", "Y": "6 Te (3 at 3.03 and 3 at 3.14 Å) [YTe₆ octahedron]", "Te1": "6 Y at 3.03 Å", "Te2": "3 Ca at 3.14 Å and 3 Y at 3.14 Å"}, "lowest_mixture_of_other_formulas": [{"formula": "YTe", "space_group": "P6_3/mmc", "share_of_atoms": 0.667, "formation_energy_eV_per_atom": -1.578, "structure_is_by_analogy": true}, {"formula": "CaTe", "space_group": "Fm-3m", "share_of_atoms": 0.333, "formation_energy_eV_per_atom": -1.927, "structure_is_from": "the Materials Project"}], "energy_above_that_mixture_meV_per_atom": 19}, "notes_on_the_results": {"notes": ["Through its 6 Te, Ca shares edges with 6 Ca and 6 Y, and corners with 6 Y. Through its 6 Te, Y shares edges with 3 Ca and 9 Y, and corners with 3 Ca and 3 Y (Y–Te–Y 180°).", "The YTe in the mixture lies 35 meV per atom below a measured form, which is in space group Fm-3m (COD 9008769).", "The relaxed crystal is itself among the listed phases, one from OQMD.", "No lower state came from starting with parallel or opposed spins. The first, coarse run had moments, which died in the relaxation."], "on_the_method": {"known_error": "On compounds with a large volume per atom in our tests, it missed measured formation enthalpies by 0.06 eV per atom and volumes by 1.7% on average. Its competing phases and elements may have used any of our builds. Put on one zero, their energies agreed within 0.13 meV per atom in nine of ten, but about one magnetic run in fifty ended in another state."}}, "run_times": {"relaxation_and_ground_state": ["The learned potential PET-MAD, first guess at the structure, which DFT may not use (6 atoms): 11 s on 4 vCPUs (AMD EPYC).", "r²SCAN+rVV10 single point, 8 runs (6 atoms): from 7 s (243 k-points, light settings) to 14 s (243 k-points, spin-polarised, light settings) on 4 vCPUs (AMD EPYC), summing to 79 s.", "r²SCAN+rVV10 single point, 4 runs (12 atoms, 128 k-points, spin-polarised, light settings): 7 to 11 s each on 16 vCPUs (AMD EPYC), summing to 37 s.", "r²SCAN+rVV10 relaxation, 2 runs (6 atoms, 243 k-points, spin-polarised, 5 steps): 11 to 13 s each on 16 vCPUs (AMD EPYC).", "r²SCAN+rVV10 single point with band energies (6 atoms, 243 k-points, bands at 139 k-points): 6 s on 16 vCPUs (AMD EPYC).", "r²SCAN+rVV10 single point with density of states (6 atoms, 144 k-points, 1,152-point k-mesh for the density of states): 9 s on 16 vCPUs (AMD EPYC).", "r²SCAN+rVV10+SOC single point with density of states (6 atoms, 144 k-points, 1,152-point k-mesh for the density of states): 18 s on 16 vCPUs (AMD EPYC).", "Together these used 31 vCPU-minutes."]}}